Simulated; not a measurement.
{"formula": "In3AlF6", "space_group": "Fmmm", "property": "band gap under pressure", "method": {"name": "r²SCAN, from cells of slightly less and more volume with the shape and atoms relaxed, at 0 K", "program": "dft", "known_error": "In our tests of r²SCAN on nine mostly stiff crystals without moments, the gap's dE/d ln V was on average 1.0 eV from the measured one and its dE/dP 7 meV per GPa, though a soft crystal's error per GPa can be many times that."}, "notes": ["The remaining notes are on the crystal's structure and ground state.", "The gap of a halide in r²SCAN is typically 25 to 35% too narrow, by our tests."], "caution": "Some of these results are doubtful; see the notes after them.", "values": {"gap_slope_with_pressure_meV_per_GPa": null, "gap_slope_with_log_volume_eV": null, "least_direct_gap_slope_with_log_volume_eV": 7.56, "hydrostatic_bulk_modulus_GPa": 37.6}, "structure": {"cell": {"a": 7.367, "b": 8.866, "c": 10.456}, "sites": [["In", "4a", 0, 0, 0], ["In", "8f", 0.25, 0.25, 0.25], ["Al", "4b", 0, 0, 0.5], ["F", "8h", 0, 0.2957, 0], ["F", "16n", 0.1747, 0, 0.3771]], "relaxed_in": "r²SCAN", "starting_structure": "a calculated one from the Alexandria database"}, "ground_state": {"method": "r²SCAN", "program": "dft", "energy_above_hull_meV_per_atom": 110, "band_gap_eV": 1.29, "magnetic_order": "none"}, "notes_on_the_results": {"notes": ["With 2% less and more volume (steps of 0.02 in ln V), and the shape and atoms relaxed, the pressure changes by +0.79 and −0.71 GPa, which is a bulk modulus of 37.6 GPa. Each 1% of volume changes a by 0.54%, b by 0.02% and c by 0.44%.", "The r²SCAN gap changes by −142 meV when squeezed and by +103 meV when stretched. Those make no single slope, as the bottom of the conduction bands moves to another k-point when stretched. The squeezed side alone gives a dE/d ln V of 7.09 eV and the stretched side 5.15, and neither counts as a result.", "The least direct gap changes by −153 meV when squeezed and by +149 meV when stretched, so its dE/d ln V is 7.56 eV and its dE/dP is −200.9 meV per GPa.", "A small strain leads to a lower energy, so the structure may be unstable, and these results are for it with its symmetry kept."]}, "run_times": {"this_property": ["r²SCAN relaxation in a fixed cell, 8 runs (10 atoms, 245 k-points): from 5 s (2 steps) to 16 s (3 steps) on 16 vCPUs, summing to 77 s.", "r²SCAN single point with band energies, 3 runs (10 atoms, 4×4×4 k-mesh, bands at 52 k-points): 15 to 16 s each on 4 vCPUs (Intel Xeon), summing to 47 s.", "Together these used 24 vCPU-minutes."]}}